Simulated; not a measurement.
{"formula": "ReO2F3", "space_group": "P2_1/c", "property": "effective masses", "method": {"name": "r²SCAN+rVV10 without spin–orbit coupling or phonons, as the bare bands' conductivity masses, averaged over each edge's carriers at 300 K", "program": "The DFT code and BoltzTraP2 26.3.1"}, "notes": ["A carrier's mass is the harmonic mean over directions.", "The distance to the next band is the least at one k-point, among the states within 0.1 eV of the edge.", "A density-of-states mass gives the effective density of states at 300 K, and can lie under the conductivity mass where a band isn't parabolic.", "Spin–orbit coupling on its heavy atoms can change the masses markedly.", "Coordinates of k are in the reciprocal axes of the conventional cell.", "The remaining notes are on the crystal's structure and ground state.", "The gap of a halide in r²SCAN+rVV10 is typically 25 to 35% too narrow, by our tests.", "With spin–orbit coupling a gap in r²SCAN+rVV10 is usually too narrow, so it needn't be nearer the real one than the gap without."], "caution": "Some of these results are doubtful; see the notes after them.", "structure": {"cell": {"a": 5.363, "b": 4.817, "c": 12.336, "beta": 99.04}, "sites": [["Re", "4e", 0.1813, 0.2208, 0.3682], ["O", "4e", 0.2444, 0.0882, 0.9826], ["O", "4e", 0.3432, 0.5716, 0.9024], ["F", "4e", 0.0445, 0.0408, 0.2125], ["F", "4e", 0.1332, 0.6002, 0.1098], ["F", "4e", 0.4038, 0.1199, 0.7883]], "relaxed_in": "r²SCAN+rVV10", "starting_structure": "a calculated one from the Materials Project"}, "values": {"electron_mass_mₑ": 26, "electron_masses_by_direction_mₑ": {"along b": 16, "at 9° from [101]": 34, "at 25° from a": 44}, "electron_density_of_states_mass_mₑ": 31, "effective_density_of_conduction_states_at_300_K_per_cm3": 4.3e+21, "conduction_bottom_at": "near k = (0.15, 0.44, −0.22)", "distance_to_the_next_conduction_band_eV": 0.0, "hole_mass_mₑ": 29, "hole_masses_by_direction_mₑ": {"along b": 22, "at 20° from [101]": 30, "at 23° from [10−1]": 38}, "hole_density_of_states_mass_mₑ": 19, "effective_density_of_valence_states_at_300_K_per_cm3": 2.1e+21, "valence_top_at": "near k = (0, 0.35, 0)", "distance_to_the_next_valence_band_eV": 0.0}, "ground_state": {"method": "r²SCAN+rVV10", "program": "dft", "energy_above_hull_meV_per_atom": 0, "magnetic_order": "none"}, "notes_on_the_results": {"notes": ["The conduction band comes within 0.02 eV of its bottom at a point near k = (0, 0.35, 0) too.", "HSE06 puts the conduction bottom at zone-boundary point k = (0.5, 0, 0), so the electrons' masses may differ from these.", "HSE06 puts the valence top near k = (0, 0.29, 0.02), so the holes' masses may differ from these.", "A check of the slopes at some points suggests that the interpolation makes the electrons about 9% too heavy."], "on_the_method": {"known_error": "We have no test on bands as narrow as its electrons' and holes', whose masses depend strongly on the functional, and whose real carriers often hop as small polarons."}}, "run_times": {"this_property": ["r²SCAN+rVV10 single point with band energies, 5 runs (24 atoms, 32 k-points): from 6 s (bands at 7 k-points) to 29 s (bands at 320 k-points) on 16 vCPUs (AMD EPYC), summing to 98 s.", "r²SCAN+rVV10 single point with band energies (24 atoms, 32 k-points, bands at 2 k-points): 13 s on 4 vCPUs (AMD EPYC).", "BoltzTraP2, band interpolation and Boltzmann transport (24 atoms, 12 bands, 313 irreducible k-points): 8 s on 4 vCPUs (AMD EPYC).", "Together these used 28 vCPU-minutes."]}}